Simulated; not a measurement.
{"formula": "Na2SrGeS4", "space_group": "R3c", "property": "the band gap as a Kohn–Sham gap plus an explicit derivative discontinuity", "method": {"name": "the GLLB-SC potential, starting from the crystal as relaxed in r²SCAN", "program": "GPAW 26.7.0", "run_in": "GLLB-SC", "in_general": "Kuisma and colleagues' potential (2010) models exact exchange, and jumps when an electron is added. It runs self-consistently on the ground state's structure, in any antiferromagnetic order, without spin–orbit coupling. Against measured gaps (Tran and Blaha's list, 2017), at measured cells, ours err by 0.35 eV without bias for 29 common s–p semiconductors. They average 0.8 eV too high for 19 wide-gap insulators, and 0.9 too low for four copper(I) compounds. GPAW gives the levels and the discontinuity, and our own scripts find the band edges. Any check in JDFTx uses pseudopotentials from an atomic solver of our own, since it can't read GPAW's files."}, "structure": {"cell": {"a": 23.673, "c": 6.948}, "sites": [["Na", "18b", 0.0064, 0.4648, 0], ["Na", "18b", 0.0673, 0.358, 0.8134], ["Sr", "18b", 0.145, 0.0103, 0.2739], ["Ge", "18b", -0.0003, 0.191, 0.7778], ["S", "18b", 0.002, 0.2532, 0.5322], ["S", "18b", 0.0082, 0.1064, 0.6821], ["S", "18b", 0.0741, 0.2534, 0.9915], ["S", "18b", 0.1852, 0.4258, 0.6112]], "relaxed_in": "r²SCAN", "starting_structure": "a measured one from the Crystallography Open Database"}, "values": {"band_gap_in_GLLB-SC_in_eV": 4.84, "excess_of_the_least_direct_gap_over_the_band_gap_in_GLLB-SC_in_eV": 0}, "notes_on_the_results": {"notes": ["Band gap in GLLB-SC, by GPAW, on the structure that r²SCAN gave: 4.84 eV, direct, at Γ.", "The Kohn–Sham levels lie 3.40 eV apart, and the derivative discontinuity raises the empty ones by 1.45 eV.", "Band gap in r²SCAN itself, by our DFT code in the ground state: 3.18 eV, direct, at Γ."]}, "run_times": {"this_calculation": ["GPAW, GLLB-SC ground state and band-edge search (48 atoms, 8 k-points): 2.7 h on 16 vCPUs (AMD EPYC)."]}}